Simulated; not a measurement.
{"formula": "Sr2BiAlO6", "space_group": "P2_1/c", "property": "electric field gradients and quadrupole couplings", "method": {"name": "r²SCAN", "program": "dft", "known_error": "In our tests on 74 crystals, 83 quadrupole couplings of various elements lay typically 10% from the measured ones, and within 25% four times in five, though small ones can be far off."}, "notes": ["The gradients are for atoms at rest. Vzz is the tensor's principal value of largest size. A coupling is the size of eQVzz/h, for the isotope's tabulated quadrupole moment Q (Stone, IAEA, INDC(NDS)-0833, 2021, and for Bi arXiv:2503.19488). A site's number counts its element's sites in the structure's order. The gradients are calculated with harder PAW data than usual, which can change the gradients at elements other than Bi by about a tenth.", "Spin–orbit coupling is left out, which can move the gradients at and beside Bi. In our tests it moved some heavy elements' by next to nothing, and Bi's in Bi₂Se₃ by over half.", "The remaining notes are on the crystal's structure and ground state.", "The gap in r²SCAN is typically 20 to 30% too narrow, by our tests."], "values": {"sites": {"Sr": {"Vzz_1e21_V_per_m2": -3.93, "asymmetry": 0.58, "isotope": "87Sr", "quadrupole_coupling_size_MHz": 29.0, "highest_NQR_line_MHz": 4.7}, "Bi": {"Vzz_1e21_V_per_m2": 1.52, "asymmetry": 0.18, "Vzz_axis": "at 42° to its shortest bond (to O)", "isotope": "209Bi", "quadrupole_coupling_size_MHz": 15.5, "highest_NQR_line_MHz": 2.57}, "Al": {"Vzz_1e21_V_per_m2": 0.096, "asymmetry": 0.27, "isotope": "27Al", "quadrupole_coupling_size_MHz": 0.341, "highest_NQR_line_MHz": 0.101}, "O1": {"Vzz_1e21_V_per_m2": 10.5, "asymmetry": 0.01, "isotope": "17O", "quadrupole_coupling_size_MHz": 6.51, "highest_NQR_line_MHz": 1.95}, "O2": {"Vzz_1e21_V_per_m2": 10.5, "asymmetry": 0.01, "isotope": "17O", "quadrupole_coupling_size_MHz": 6.5, "highest_NQR_line_MHz": 1.95}, "O3": {"Vzz_1e21_V_per_m2": 10.5, "asymmetry": 0.02, "isotope": "17O", "quadrupole_coupling_size_MHz": 6.48, "highest_NQR_line_MHz": 1.94}}}, "structure": {"cell": {"a": 5.636, "b": 5.608, "c": 9.721, "beta": 125.3}, "sites": [["Sr", "4e", 0.2544, 0.0162, 0.751], ["Bi", "2a", 0, 0, 0], ["Al", "2d", 0.5, 0, 0.5], ["O", "4e", 0.2053, 0.0057, 0.2605], ["O", "4e", 0.2669, 0.7176, 0.0288], ["O", "4e", 0.3122, 0.2373, 0.029]], "relaxed_in": "r²SCAN", "starting_structure": "a calculated one from the Alexandria database"}, "ground_state": {"method": "r²SCAN", "program": "dft", "energy_above_hull_meV_per_atom": 21, "magnetic_order": "none"}, "notes_on_the_results": {"notes": ["By Löwdin's projections, Bi's p orbital along the axis of Vzz holds 0.57 electrons, and the two across it 0.57 each on average. These counts move charge from anions to cations, so they compare only between sites with like neighbours, and to about 0.03 electron. In our tests an imbalance of under 0.2 electron followed the gradient poorly."]}, "run_times": {"this_property": ["r²SCAN single point with electric field gradients (20 atoms, 150 k-points, 800 eV cutoff): 15 s on 16 vCPUs (AMD EPYC).", "r²SCAN single point (20 atoms, 150 k-points): 11 s on 16 vCPUs (AMD EPYC).", "Together these used 6.9 vCPU-minutes."]}}